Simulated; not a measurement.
{"formula": "NbGe2", "space_group": "P6_222", "property": "dilute substitutional solute", "of": {"solute": "P"}, "method": {"name": "r²SCAN supercell, relaxed in a fixed cell and corrected for its strain", "program": "dft", "known_error": "In pure non-magnetic metals, plain r²SCAN missed 22 measured heats of solution by 0.13 eV on average and up to 0.5, 32 changes of volume by 0.6 Å³ and up to 3.8, with transition metals' the worst, and 18 bindings with a vacancy by 0.07 eV and up to 0.2, and all three heats at saturation were 0.3 to 0.7 eV too high; no compound was checked."}, "notes": ["One atom of P took the place of one of Ge or Nb in a supercell of 72 atoms that repeats every 10.0 Å, and the atoms were relaxed in the fixed cell. Each of two unlike sites was calculated."], "caution": "Some of these results are doubtful; see the notes after them.", "structure": {"cell": {"a": 4.979, "c": 6.776}, "sites": [["Nb", "3c", 0.5, 0, 0], ["Ge", "6i", 0.1633, 0.3266, 0]], "relaxed_in": "r²SCAN", "starting_structure": "a calculated one from the Materials Project"}, "values": {"replaces": "Ge", "heat_of_solution_from_its_element_eV": -0.37, "chemical_potential_of_the_replaced_atom_for_that_heat_from_its_element_eV": -0.07, "heat_of_solution_at_saturation_eV": 0.93, "change_of_volume_Å3_per_solute_atom": -2.9}, "ground_state": {"method": "r²SCAN", "program": "dft", "energy_above_hull_meV_per_atom": 0, "magnetic_order": "none"}, "notes_on_the_results": {"notes": ["Its heat of solution on Ge is −0.37 eV, counted from black P (space group Cmce; measured enthalpies usually start from red P or else from white P, which lies higher), so dissolving it gives off heat. That is for the growth of the host that favours the solute most, with a chemical potential, counted from the element at 0 K, of −0.07 eV for Ge, in equilibrium with solid Nb₅Ge₃ from Alexandria. The heat would be 3.00 eV on Nb, in the growth that favours each. So those differences needn't be site preferences. The P prefers the site of Ge to that of Nb by 3.51 eV where the host is grown poorest in Ge, and the site of Ge to that of Nb by 3.30 eV where it is poorest in Nb. At saturation the heat on Ge is 0.93 eV, with chemical potentials, counted from the elements at 0 K, of −1.23 eV for P and 0.00 eV for Ge, in equilibrium with elemental Ge and solid NbP from the Materials Project. The higher the heat at saturation, the less dissolves.", "With the P on Ge, relaxing moves the nearest atoms: 5 Ge by 0.02 Å outwards; 5 Nb by 0.06 Å inwards on average. The P ends 0.03 Å off the site, and as nearest neighbours has 5 Nb at 2.61 to 2.89 Å and 5 Ge at 2.66 to 2.94 Å. By the cell's stress and the host's bulk modulus, each atom of P would shrink the crystal by 2.9 Å³, or 18% of a mean atom's volume. This state has no moments, and no run started with one on the solute.", "On Nb the P would change the volume by +5.7 Å³, ends 0.86 Å off the site, and has 5 Ge at 2.37 to 2.67 Å and 2 Nb at 2.81 Å.", "No site between the atoms was calculated. Each cell was relaxed again after the P had been pushed 0.3 Å off its place, so that no symmetry could hold it. That lowered the cell's energy by 0.87 eV for the lone P on Nb, and the results above are for that form. A lower form may still have been missed. Zero-point motion and the entropy of vibrations are left out."]}, "run_times": {"this_property": ["Choice of a supercell: 3 s on 16 vCPUs (AMD EPYC).", "r²SCAN single point, 3 runs (9 atoms, 1,440 k-points): 25 to 30 s each on 4 vCPUs (AMD EPYC), summing to 81 s.", "r²SCAN single point, 6 runs (72 atoms): from 74 s (18 k-points, spin-polarised) to 8.4 min (180 k-points) on 16 vCPUs (AMD EPYC), summing to 20 min.", "r²SCAN relaxation in a fixed cell, 7 runs (72 atoms, 18 k-points): from 46 s (4 steps) to 3.3 min (12 steps) on 16 vCPUs (AMD EPYC), summing to 10 min.", "Together these used 8.1 vCPU-hours.", "Its runs, timed or not, include those on the perfect crystal, but not any shared ones behind its elements' energies and its competing phases."]}}